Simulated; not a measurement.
{"formula": "PdAu3Sn4", "space_group": "P2/c", "property": "Mössbauer parameters", "of": {"nucleus": "197Au"}, "method": {"name": "r²SCAN", "program": "dft", "known_error": "Those of linear gold(I) were 11 to 38% too small, and those of square-planar gold(III) up to 1.9 mm/s off, most of all where the measured one is near zero."}, "notes": ["Spin–orbit coupling is left out, which can move the gradients at and beside Au and Sn. In our tests it moved some heavy elements' by next to nothing, and Bi's in Bi₂Se₃ by over half.", "Where the asymmetry is near 1, the signs and Vzz's axis say little.", "The line was fitted to shifts from −1.47 to +2.45 mm/s, so one outside that range may be further off."], "caution": "Some of these results are doubtful; see the notes after them.", "structure": {"cell": {"a": 6.95, "b": 7.165, "c": 7.281, "beta": 106.54}, "sites": [["Pd", "2e", 0, 0.1809, 0.25], ["Au", "2e", 0, 0.5767, 0.25], ["Au", "2f", 0.5, 0.3287, 0.25], ["Au", "2f", 0.5, 0.9291, 0.25], ["Sn", "4g", 0.1925, 0.1163, 0.9641], ["Sn", "4g", 0.2899, 0.3687, 0.5357]], "relaxed_in": "r²SCAN", "starting_structure": "a calculated one from the Alexandria database"}, "values": {"sites": {"Au1": {"isomer_shift_mm_per_s": null, "quadrupole_splitting_mm_per_s": 1.59, "Vzz_1e21_V_per_m2": 13.2, "asymmetry": 0.94, "Vzz_axis": "at 76° to its shortest bond (to Sn)"}, "Au2": {"isomer_shift_mm_per_s": null, "quadrupole_splitting_mm_per_s": 1.38, "Vzz_1e21_V_per_m2": 12.7, "asymmetry": 0.42, "Vzz_axis": "at 72° to its shortest bond (to Sn)"}, "Au3": {"isomer_shift_mm_per_s": null, "quadrupole_splitting_mm_per_s": 1.57, "Vzz_1e21_V_per_m2": 14.3, "asymmetry": 0.45, "Vzz_axis": "at 81° to its shortest bond (to Sn)"}}}, "ground_state": {"method": "r²SCAN", "program": "dft", "energy_above_hull_meV_per_atom": 76, "magnetic_order": "none"}, "notes_on_the_results": {"notes": ["The parameters are for atoms at rest. Velocities are for the γ ray of 77.3 keV. The splitting has the sign of eQVzz, for the ground level's tabulated quadrupole moment Q of +547 mb (Stone, IAEA, INDC(NDS)-0833, 2021). A site's number counts its element's sites in the structure's order.", "At Au1 the isomer shift comes out as +4.22 mm/s.", "At Au1, a coarser mesh of k-points changes the quadrupole splitting by 0.13 mm/s.", "At Au2 the isomer shift comes out as +3.81 mm/s.", "At Au2, a coarser mesh of k-points changes the quadrupole splitting by 0.07 mm/s.", "At Au3 the isomer shift comes out as +4.03 mm/s.", "At Au3, a coarser mesh of k-points changes the quadrupole splitting by 0.09 mm/s.", "By Löwdin's projections in the DFT code, Au1's d orbitals hold 9.62 electrons, and dxy + dx²−y² − (dxz + dyz)/2 − dz² is −0.02, with z along the axis of Vzz; Au2's d orbitals hold 9.63 electrons, and dxy + dx²−y² − (dxz + dyz)/2 − dz² is −0.03, with z along the axis of Vzz; Au3's d orbitals hold 9.63 electrons, and dxy + dx²−y² − (dxz + dyz)/2 − dz² is −0.05, with z along the axis of Vzz. These counts move charge from anions to cations, so they compare only between sites with like neighbours, and to about 0.03 electron. A positive imbalance makes Vzz more positive, but uneven p orbitals, which aren't counted, often outweigh it.", "The isomer shift is against a source in Pt, from the density at the nucleus by a straight line that is fitted to the measured shifts of 12 sites. It misses those by nearly a fifth of their range, so the shift isn't given as a value."]}, "run_times": {"this_property": ["r²SCAN single point with electric field gradients (16 atoms, 540 k-points): 73 s on 16 vCPUs (Intel Xeon).", "r²SCAN single point with electric field gradients on a coarser k-mesh as a check (16 atoms, 280 k-points): 76 s on 4 vCPUs (Intel Xeon).", "r²SCAN single point (16 atoms, 280 k-points): 62 s on 16 vCPUs (Intel Xeon).", "Together these used 41 vCPU-minutes."]}}